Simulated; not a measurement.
{"formula": "K2Si2O5", "space_group": "Cc", "property": "point defect", "of": {"defect": "interstitial Si"}, "method": {"name": "r²SCAN supercell at one k-point, searched from several starting structures in PBEsol, corrected for its size, and set against HSE06's band edges", "program": "VASP 6.6.1, with our DFT code for the band edges and the permittivity, and pydefect 0.10.1 for the correction"}, "notes": ["Charges from +4 to −2 were calculated, in a supercell of 54 atoms whose images lie 10.0 Å apart. There, at one mean-value k-point, away from Γ, VASP relaxed 22 defect structures with PBEsol, and then, with r²SCAN, the best at each charge that the defect held. A relaxation stops, often at its first step in the second functional, once it is predicted to gain under 4 meV more in the first or 8 meV in the second, and that gain is counted. One that runs out of steps may have up to 50 meV left. The size correction (after Kumagai and Oba) uses a static permittivity of 5.5 to 7.3 by axis.", "Each charge's spin was chosen at a k-point that splits degenerate levels, and in PBEsol unless another came close there, so a higher one may be the true one. Only its likeliest places were calculated, so a lower one may have been missed. Only the nearest neighbours are listed, so longer bonds may be left out.", "The remaining notes are on the crystal's structure and ground state.", "The gap in r²SCAN is typically 20 to 30% too narrow, by our tests."], "caution": "Some of these results are doubtful; see the notes after them.", "structure": {"cell": {"a": 16.445, "b": 11.258, "c": 9.958, "beta": 116.19}, "sites": [["K", "4a", 0, 0.015, 0], ["K", "4a", 0.0221, 0.2366, 0.7626], ["K", "4a", 0.0611, 0.4768, 0.9441], ["K", "4a", 0.1587, 0.2236, 0.6012], ["K", "4a", 0.3106, 0.2318, -0.0035], ["K", "4a", 0.363, 0.2413, 0.4082], ["Si", "4a", 0.1046, 0.2713, 0.2158], ["Si", "4a", 0.2007, 0.0269, 0.3541], ["Si", "4a", 0.2205, 0.4839, 0.8026], ["Si", "4a", 0.3284, 0.0175, 0.7001], ["Si", "4a", 0.3416, 0.4823, 0.6433], ["Si", "4a", 0.446, 0.2525, 0.8028], ["O", "4a", 0.0404, 0.298, 0.3023], ["O", "4a", 0.047, 0.2432, 0.0455], ["O", "4a", 0.1199, 0.058, 0.7625], ["O", "4a", 0.1614, 0.3804, 0.8191], ["O", "4a", 0.1658, 0.3915, 0.2402], ["O", "4a", 0.1791, 0.1705, 0.3202], ["O", "4a", 0.2374, 0.015, 0.5372], ["O", "4a", 0.2557, 0.4411, 0.677], ["O", "4a", 0.2907, 0.0039, 0.828], ["O", "4a", 0.3086, 0.4815, 0.4605], ["O", "4a", 0.3647, 0.1558, 0.7126], ["O", "4a", 0.3818, 0.3959, 0.22], ["O", "4a", 0.4004, 0.0818, 0.2235], ["O", "4a", 0.4155, 0.3716, 0.6954], ["O", "4a", 0.4641, 0.2762, 0.9689]], "relaxed_in": "r²SCAN", "starting_structure": "a measured one from the Crystallography Open Database"}, "values": {"stable_charges": null, "transition_levels": null, "formation_energy_with_fermi_level_at_valence_band_top_eV": null, "formation_energy_with_fermi_level_in_mid_gap_eV": null}, "ground_state": {"method": "r²SCAN", "program": "our DFT code", "energy_above_hull_meV_per_atom": 0, "magnetic_order": "none"}, "notes_on_the_results": {"notes": ["The band edges are HSE06's, by our DFT code, 6.2 eV apart. Aligned by the mean electrostatic potential, HSE06's valence-band top lies 0.81 eV below r²SCAN's, and its conduction-band bottom 0.27 eV above r²SCAN's, whose gap is 5.09 eV with the supercell's settings. Unless it is said below, a deep level stays put while those edges move, so its depth changes by that edge's shift.", "The defect's levels aren't settled, since at a charge of +4, +2 and −2 the whole cell rearranged. Started from the same rearrangement, the perfect supercell gains nothing that matters in PBEsol, so the rearrangement is the defect's own, and reaches too far for this cell.", "The study goes on without counting those runs of the defect, so none of the numbers below is settled. That leaves no calculated state at a charge of +4, +2 and −2, though one there may be stable. It may lie far lower, so any formation energy below may be far too high, and any charge beyond those that were calculated is a guess. As the Fermi level rises through the gap, the defect's charge goes from +1 to 0, then −1. (+1/0) lies 4.38 eV above the valence-band top and 1.79 eV below the conduction-band bottom. (0/−1) lies 4.94 eV above the valence-band top and 1.23 eV below the conduction-band bottom.", "At a charge of +1, with one unpaired electron and 61% of the atoms' spin on one Si, it has 2 O at 1.74 to 2.06 Å. At a charge of 0, it has 1 O at 1.80 Å, and one O atom has moved 0.7 Å away from it. At a charge of −1, with one unpaired electron and 55% of the atoms' spin on one Si, it has 1 O at 1.89 Å and 1 Si at 2.29 Å.", "Formation energy, not settled: 2.86 eV with the Fermi level in mid-gap (−0.23 eV at the valence-band top and 2.93 eV at the conduction-band bottom), under the conditions of growth that favour the defect most, with a chemical potential, counted from the element at 0 K, of 0.00 eV for Si, in equilibrium with elemental Si. Under the conditions that favour it least, it costs 7.19 eV more. Where the energy is below zero, the defect would form until it had moved the Fermi level.", "At a charge of 0 the defect can capture a hole from the valence-band top, which frees 4.38 eV. Its luminescence isn't settled, since its levels aren't, so these numbers are only for information. The atoms then move, by 4.7 amu^½ Å in mass-weighted distance, and give 1.95 eV to phonons, so the emission peaks at 2.43 eV. Of that relaxation, 0.58 eV is the correction for the cell's size, mostly for the ions' polarisation beyond it. The motion and its forces are only those within the cell. By the forces that set off that motion, the phonons' mean energy is 57 meV, and so the Huang–Rhys factor is 34. That makes the band 0.78 eV wide at half its height in the cold, and 0.88 eV at 300 K. The two states' parabolas cross 0.76 eV up, which is the classical barrier to capture without light. Any error in HSE06's gap passes into these energies.", "At a charge of +4, +2, 0 and −2 at least one starting structure didn't settle, or rearranged the whole cell, and is left out.", "These further numbers aren't settled. States at a charge of +4, +2 and −2 aren't counted, since the whole cell rearranged. If they are counted, then by r²SCAN's own states, at +4, +2, +1, 0, −1 and −2, (+4/+2) lies 0.91 eV above the valence-band top, (+2/−1) lies 1.21 eV below the conduction-band bottom and the uncounted state at a charge of −2 misses being stable by 0.30 eV. The formation energy in mid-gap is then 0.39 eV, under the conditions of growth that favour the defect most.", "Another form of this crystal is 4 meV per atom lower, so this one may be unstable to a distortion that this supercell can't hold."], "on_the_method": {"known_error": "This sort of defect wasn't checked systematically, but donors' levels deeper than 0.1 eV were 0.4 eV from measured ones on average, and anion vacancies' 0.6 eV; formation energies were 0.5 eV off for Schottky and Frenkel pairs, nearly all in halides, and a like calculation of neutral oxygen vacancies was 0.8 eV off."}}, "run_times": {"this_property": ["Our DFT code, r²SCAN single point (54 atoms, 12 k-points): 25 s on 16 vCPUs (Intel Xeon).", "Our DFT code, HSE06 single point (54 atoms, 9 k-points): 2.9 min on 32 vCPUs (Intel Xeon).", "Our DFT code, r²SCAN single point with band energies (54 atoms, 3×3×3 k-mesh, bands at 4 k-points): 20 s on 16 vCPUs (Intel Xeon).", "Our DFT code, r²SCAN DFPT Γ-point phonons, permittivity and Born charges with their ground state (54 atoms, 12 k-points, further k-points of its own for the field's response): 6.5 min on 16 vCPUs (Intel Xeon).", "pydefect, finite-size charge corrections, 26 runs: 2 to 3 s each on 4 vCPUs, summing to 62 s.", "Its runs, timed or not, include those on the perfect crystal, and any on an element, but not those behind its hull of competing phases."]}}